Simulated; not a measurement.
{"formula": "K2S2O5", "space_group": "P2_1/m", "property": "lattice thermal conductivity", "of": {"temperature_K": 600}, "method": {"name": "the phonons' Boltzmann equation with three-phonon, four-phonon and isotope scattering, and wave-like tunnelling between branches, on forces from r²SCAN", "program": "The DFT code, phono3py 4.13 and FourPhonon 1.3, with our own scripts for the force constants", "known_error": "In our tests near 300 K, some in PBEsol, crystals that were too anharmonic for this method or had imaginary modes came out at 0.3 to 4 times the measured value."}, "notes": ["An element's sites are numbered in the order in which the structure lists them.", "Wavevectors q are in the reciprocal axes of the conventional cell.", "The remaining notes are on the crystal's structure and ground state.", "The gap in r²SCAN is typically 20 to 30% too narrow, by our tests."], "caution": "Some of these results are doubtful; see the notes after them.", "values": {"conductivity_W_per_m_K": null}, "structure": {"cell": {"a": 6.989, "b": 6.154, "c": 7.522, "beta": 102.31}, "sites": [["K", "2e", 0.143, 0.25, 0.1706], ["K", "2e", 0.7144, 0.25, 0.4305], ["S", "2e", 0.1986, 0.25, 0.7384], ["S", "2e", 0.5292, 0.25, 0.8245], ["O", "2e", 0.1471, 0.25, 0.538], ["O", "4f", 0.1334, 0.0512, 0.8176], ["O", "4f", 0.4264, 0.5505, 0.2736]], "relaxed_in": "r²SCAN", "starting_structure": "a measured one from the Crystallography Open Database"}, "ground_state": {"method": "r²SCAN", "program": "dft", "energy_above_hull_meV_per_atom": 104, "magnetic_order": "none"}, "notes_on_the_results": {"notes": ["The conductivity isn't settled, since at 600 K the calculated widths of its phonons are on average 47.2% of their frequencies, counting none as over 100%, and we trust this perturbation theory only up to 8%. Without four-phonon scattering, whose calculated rates are unsure once they are so high, the mean width would be 9.3%. The fitted force constants give no imaginary phonon.", "The solution itself came to 1.02 W/(m K), as a mean over directions. That and the figures below may be far off, and count as no values. In our tests, crystals that were too anharmonic mostly came out at 0.4 to 0.9 times their measured conductivities, but CuI at 4 times. The force constants were fitted to the forces in 78 randomly displaced supercells, with Born charges found by perturbation theory with r²SCAN.", "By direction, the solution came to 0.67 W/(m K) along a, 1.43 along b and 1.05 along c, and its principal values are 0.52, 1.10 and 1.43. The lowest lies 18° from the normal to b and c.", "The heat capacity is 2.11 MJ/(m³ K). In displacements as large as classical thermal motion's, the cubic forces are 23% of the harmonic ones. The strongest bonds set that figure, which says little of a loosely held atom. Over all the modes, most of which carry little heat, the phonons' widths are on average 47.2% of their frequencies, and would be 9.3% without four-phonon scattering. Four-phonon collisions make 49% of the scattering of those that carry the heat.", "Half of the heat is carried by phonons below 32 cm⁻¹, and nine tenths below 160, in a spectrum that reaches 1211 and whose widest gap runs from 638 to 969. Half is carried by free paths of over 2.8 nm, in modes that hold 0.40% of the heat capacity. Half is carried by phonons that are faster than 2.1 km/s, and half by those that live longer than 1.2 ps. These medians follow whichever modes still carry the heat, so more scattering can raise them. Those figures are of the mean over directions. In the worst one, half of the heat is carried by modes that hold 0.22% of the heat capacity, and the carriers' velocities have a median component that way of 1.6 km/s, and their lifetimes a median of 1.5 ps. In the best, those are 0.25%, 1.7 km/s and 0.82 ps.", "By frequency, in steps of 50 cm⁻¹ from zero, the shares of the heat are 79, 6, 3, 4, 1, 0, 0, 0 and 4%, with 3% above 450. By branch, counted from the lowest at each wavevector, the first 6 carry 31, 25, 25, 0, 0 and 0%, and the other 48 together 17%.", "These are the 8 modes with the largest shares of the heat on this mesh of 441 wavevectors, each with its number of equivalent wavevectors, its frequency, speed and lifetime, and their joint share: branch 3 at q = (1/7, 0, 0), ×2, 28 cm⁻¹, 4.0 km/s, 2.9 ps, 4.6%; branch 3 at q = (0, 1/9, 0), ×2, 27 cm⁻¹, 4.2 km/s, 2.4 ps, 3.5%; branch 1 at q = (1/7, 0, 0), ×2, 13 cm⁻¹, 2.1 km/s, 7.7 ps, 3.5%; branch 3 at q = (1/7, 0, −1/7), ×2, 36 cm⁻¹, 4.0 km/s, 2.3 ps, 3.3%; branch 1 at q = (1/7, 1/9, 0), ×4, 17 cm⁻¹, 2.1 km/s, 4.1 ps, 3.0%; branch 2 at q = (0, 0, 1/7), ×2, 13 cm⁻¹, 1.9 km/s, 7.6 ps, 2.6%; branch 3 at q = (0, 1/9, 1/7), ×4, 32 cm⁻¹, 3.6 km/s, 1.2 ps, 2.4%; branch 3 at q = (0, 0, 1/7), ×2, 23 cm⁻¹, 3.6 km/s, 1.9 ps, 2.2%. The modes nearest Γ also stand for the longer waves that the mesh misses, so their shares, and those of the lowest frequencies, depend on the mesh. The four-phonon rates are sampled at random, so the lifetime and share of a mode that is scattered mostly that way can be far off.", "It would be 22% higher without four-phonon scattering, the same with one isotope of each element, and the same by relaxation times. Tunnelling between modes gives 88% of it, or 0.90 W/(m K), which is left out of the shares of the heat above. Our own correction for the longest sound waves, which phono3py's mesh samples poorly, gives 2% of the conductivity. In grains of 100 nm, whose walls scatter every phonon, it is 1.01 W/(m K), or 99% as much. That includes 0.90 W/(m K) of tunnelling, which was calculated again with the walls' scattering added to the modes' widths. Of the heat in those grains, tunnelling aside, half is carried below 32 cm⁻¹ and nine tenths below 164, and the lowest three branches carry 81%. With tunnelling, the conductivity within such a grain is 0.66 W/(m K) along a, 1.43 along b and 1.05 along c. Tunnelling isn't calculated again for the mean values without four-phonon scattering and with one isotope of each element, but is held at 0.90 W/(m K).", "By the fitted force constants, the lowest optical mode at Γ is 60 cm⁻¹, with 80% of its kinetic energy on O (40% on O1 and 38% on O2) and 19% on S (19% on S1); and the lowest mode of the waves that double the cell, at q = (0, 0, 1/2), is 27 cm⁻¹, moving the atoms mostly along b, with 38% of its kinetic energy on O (20% on O3 and 10% on O1), 31% on K (19% on K2 and 13% on K1) and 31% on S (18% on S2 and 12% on S1). Under 40 cm⁻¹ the fit can be off by tens of cm⁻¹, and can hide a weak instability. A mode can be low because its atoms are heavy, so these shares needn't show which atom is held most loosely.", "At 600 K its phonons are strongly damped. Heat then also shifts their frequencies, which is left out, and can change the value by a third or more. The widths and the four-phonon share may be too high, and the conductivity too low, since the crystal has stiff bonds, with phonons up to 1211 cm⁻¹, and where such bonds swing, as in a molecular ion, this method can overstate four-phonon scattering.", "A separate calculation of its harmonic spectrum, by frozen waves, found no imaginary mode at its own wavevectors.", "The remaining notes are on the crystal's structure and ground state.", "Learned potentials relaxed some other structures of this formula and put them higher, and DFT didn't calculate them, so one may still be lower."]}, "run_times": {"this_property": ["Drawing of randomly displaced supercells: 1 s on 4 vCPUs (AMD EPYC).", "r²SCAN single point, 72 runs: from 7 s (90 atoms, 4 k-points) to 23 s (90 atoms, 2×2×2 k-mesh) on 16 vCPUs (AMD EPYC), summing to 13 min.", "r²SCAN single point, 10 runs (54 atoms, 4 k-points): 10 to 17 s each on 4 vCPUs (AMD EPYC), summing to 2.4 min.", "r²SCAN DFPT permittivity and Born charges with their ground state (18 atoms, 36 k-points, further k-points of its own for the field's response): 16 s on 16 vCPUs (AMD EPYC).", "phono3py and FourPhonon, phonon Boltzmann transport with three-phonon scattering and randomly sampled four-phonon processes, after a fit of force constants to given forces (18 atoms, 441 three-phonon q-points): 4.5 min on 16 vCPUs (AMD EPYC).", "Together these used 5.0 vCPU-hours."]}}